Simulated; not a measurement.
{"formula": "CaYb2SbBr3", "space_group": "P4/mmm", "property": "Mössbauer parameters", "of": {"nucleus": "121Sb"}, "method": {"name": "r²SCAN+rVV10", "program": "dft", "known_error": "In our tests its isomer shifts missed 16 measured ones by 0.5 mm/s on average, and its quadrupole couplings missed 83 measured ones of various elements, three of them Sb's, by 10% in the median."}, "notes": ["The parameters are for atoms at rest. Velocities are for the γ ray of 37.13 keV. The coupling is eQVzz, for the ground level's tabulated quadrupole moment Q of −543 mb (Stone, IAEA, INDC(NDS)-0833, 2021).", "The isomer shift is against InSb, from the density at the nucleus by a straight line that is fitted to the measured shifts of 16 sites. In our tests that line put InSb itself at +0.47 mm/s, and not at zero. How well it ranks similar crystals hasn't been tested.", "Spin–orbit coupling is left out, which can move the gradients at and beside Yb and Sb. In our tests it moved some heavy elements' by next to nothing, and Bi's in Bi₂Se₃ by over half.", "The remaining notes are on the crystal's structure and ground state.", "r²SCAN binds trivalent Yb too weakly, by about 0.6 eV for each Yb atom beyond its usual error, and divalent YbCl₂ by 0.4, in our tests against measurement.", "r²SCAN puts ytterbium's filled 4f states too high, so the real gap may be much wider than r²SCAN's."], "values": {"sites": {"Sb": {"isomer_shift_mm_per_s": 1.87, "quadrupole_coupling_mm_per_s": 0.0, "Vzz_1e21_V_per_m2": -0.005, "asymmetry": 0, "Vzz_axis": "along c (towards a neighbouring Ca)"}}}, "structure": {"cell": {"a": 6.017, "c": 6.017}, "sites": [["Ca", "1a", 0, 0, 0], ["Yb", "2e", 0, 0.5, 0.5], ["Sb", "1b", 0, 0, 0.5], ["Br", "1d", 0.5, 0.5, 0.5], ["Br", "2f", 0, 0.5, 0]], "relaxed_in": "r²SCAN+rVV10", "starting_structure": "a calculated one from the Open Quantum Materials Database"}, "ground_state": {"method": "r²SCAN+rVV10", "program": "dft", "energy_above_hull_meV_per_atom": 31, "magnetic_order": "none"}, "notes_on_the_results": {"notes": ["By Löwdin's projections, Sb's valence shell holds 1.39 s and 4.11 p electrons, of which the p orbital along the axis of Vzz holds 1.35 electrons, and the two across it 1.38 each on average. These counts move charge from anions to cations, so they compare only between sites with like neighbours, and to about 0.03 electron. In our tests an imbalance of under 0.2 electron followed the gradient poorly. In a few test crystals an s electron was worth about −19 mm/s of shift, and a p electron +1.", "The remaining notes are on the crystal's structure and ground state.", "Spin–orbit coupling takes the ground state's density of states at the Fermi level from 0.00 to 5.23 per eV per atom."]}, "run_times": {"this_property": ["r²SCAN+rVV10 single point with electric field gradients, 2 runs (7 atoms): 20 s (864 k-points) and 27 s (1,764 k-points) on 16 vCPUs (Intel Xeon).", "r²SCAN+rVV10 single point (7 atoms, 392 k-points): 44 s on 4 vCPUs (Intel Xeon).", "Together these used 15 vCPU-minutes."]}}